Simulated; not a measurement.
{"property": "core-level binding energies and their shifts (XPS)", "surface": "bare C54-TiSi₂(001)", "species": "SnCl4 (tin tetrachloride), after a reaction on the surface. It is split into Cl2Sn (bonded to the surface's Si and Ti) and 2 × Cl (bonded to the surface's Ti). Within the adsorbate 2 Sn–Cl bonds opened.", "structure_from": "r²SCAN+rVV10 in our DFT code relaxed it, after a search with a learned potential. That search was for the whole adsorbate and met this product on the way, so other products may lie lower, and the barrier to it wasn't calculated. In that functional it lies at -6.63 eV from the clean slab and the free adsorbate.", "series": ["Core levels of the products of the adsorption of the compounds MCl4 on bare C54-TiSi₂(001), changing the central atom M", "Core levels of the products of the adsorption of SnCl4 on bare silicides and aluminides, changing the compound"], "slab": "The slab was cut from the bulk crystal, with 4 atomic layers. The lowest 2 are held at the bulk's places. Here its cell has 32 Ti, 64 Si, Sn and 4 Cl in all, on 1.57 nm², which makes 0.64 of the added species per nm². This four-layer slab takes a slight (2×1) distortion, which is calculated and not a measured one. The clean face is metastable, as a rearranged form of a slab of 96 atoms lies about 1.1 eV lower in r²SCAN+rVV10.", "definition": "A binding energy is the energy that takes one electron out of that atom's core shell, with the other electrons relaxed and the nuclei held, as in the main line of an X-ray photoelectron spectrum (XPS). It counts from the Fermi level. For a shift from a gas, the clean face's work function is added. A shift is this line less the other, so that a positive one is a higher binding energy. Its initial-state part is the change in the depth of the shell's Kohn–Sham level without a hole, and its final-state part is the rest, which is negative where the hole is better screened. Satellites, multiplets and vibrations are left out.", "method": "Plane-wave PAW DFT in VASP 6.6.1, in r²SCAN, RPBE and PBEsol, all on that one structure, with a cutoff of 450 eV, real-space projectors, Gaussian smearing of 0.15 eV, a Γ-centred 3×3 mesh, and the Coulomb kernel cut off across the vacuum. The PAW files are Ti_sv, Si_GW, Sn_d and Cl_GW. Each energy is the difference of two self-consistent total energies, with and without the hole (ΔSCF). The hole is spherical and has no spin, and the rest of the core is frozen. The runs have no spin. The electron goes to the Fermi level. Our own classical correction, for a charge and its mirror image with the calculated dipole, takes out the repulsion of the hole's periodic images. Charges are Bader's, from critic2, and count the hole's own. They're only a rough guide to a shift, since a hole makes its atom's basin swell, and the border between two atoms of one element moves easily. So a species' gain of Bader electrons overstates what the hole draws from the slab, most of all where its atom is bonded to the surface. A bond here is a distance within about 0.4 Å of the sum of two covalent radii.", "scale": "The calculation gives only differences, so each functional is made to match one measured line of each element, which no shift depends on: Sn 3d5/2 at 484.9 eV from the Fermi level in white tin (as given by the X-Ray Data Booklet); Cl 2p3/2 at 207.39 eV in HCl gas (as given by Beach, 1985); Ti 2p3/2 at 453.8 eV from the Fermi level in titanium (as given by the X-Ray Data Booklet); Si 2p3/2 at 107.1 eV in SiH4 gas (our estimate from the 107.3 eV that Ozaki et al., 2016 give for Si 2p, which we take for the doublet's centre).", "known_errors": "Our lab check was on faces of metals, clean and with atoms or small molecules. r²SCAN missed 19 measured shifts of the substrate's own top atoms by 0.07 eV on average, or 20% of their mean size (RPBE by 0.06 eV and PBEsol by 0.06 eV), and by 0.1 at most, and had the right sign in 15 of the 15 of 0.2 eV or more. It missed 34 binding energies by 0.20 eV on average, or 0.05% (RPBE by 0.26 eV and PBEsol by 0.27 eV), and by 0.7 at most. In a change of those from one species or surface to another it missed by 0.29 eV, or 23% of the changes' mean size. That met our own marks. It had no case like this one, with such a species on this sort of substrate, so these values' errors may be larger. The scale of Sn and Ti is set in a metallic crystal, and carries over to other materials less well. On such scales r²SCAN's binding energies of gases were off from measurements by -0.1 to +0.1 eV for Sn, -1.2 to -0.3 eV for Ti, -1.1 to -0.3 eV for Cr, +0.3 to +0.4 eV for Fe and +0.2 to +0.9 eV for Co (at most 0.3%), and no other element was tested. A distance between such a line and another element's has that error too, and shifts between like compounds should be surer. On the molecules by which we chose the PAW files, r²SCAN's shifts differed on average from those of all-electron PySCF, whose whole core relaxes, by 0.03 eV for Sn (1%; 5 molecules; 0.17 eV in the final-state part alone), 0.09 eV for Cl (3%; 7 molecules; 0.03 eV in the final-state part alone), 0.09 eV for Ti (3%; 3 molecules; 0.10 eV in the final-state part alone) and 0.18 eV for Si (7%; 6 molecules; 0.11 eV in the final-state part alone). In tests on Al, Cu or Ru, a line moved by 0.02 eV on average and 0.07 at most with the holes twice as far apart, at the same coverage (6 holes, in PBEsol); by 0.01 eV on average and 0.02 at most with a finer k-mesh (6 holes, in PBEsol); by 0.04 eV on average and 0.14 at most with a cutoff of 600 eV and exact projectors (6 holes, in r²SCAN). At the top of a tall species the holes' distance moved one by 0.11 eV. No thicker slab of a metal was tested. No shift of a surface species from a free molecule was checked against measurements, and such a one also has the error of the face's vacuum level. The lines are for this coverage, and include the field of the species in the other cells. In three PBEsol tests outside metals, a quarter of the coverage moved a line by 0.14 to 0.37 eV, or 14 to 27% of the species' change to the vacuum level. A line also depends on its structure: bonds 0.02 Å shorter moved one molecule's Hf 4f by 0.22 eV.", "substrate": {"about": "Its own lines are of a hole in a supercell of 108 atoms of the bulk crystal, at the slab's calculated lattice. The scales' crystals have lattices of their own, so even a pure metal's line can differ a little from the one that sets its scale.", "binding_energy_eV": {"Ti 2p3/2": {"r²SCAN": 453.35, "RPBE": 453.39, "PBEsol": 453.36}, "Si 2p3/2": {"r²SCAN": 98.97, "RPBE": 99.08, "PBEsol": 99.16}}, "clean_face's_work_function_eV": {"r²SCAN": 3.76, "RPBE": 3.66, "PBEsol": 3.84}, "work_function_with_the_species_in_r²SCAN_eV": 4.66}, "lines": [{"line": "Sn 3d5/2", "atom": "Sn1", "which_is": "Sn in Cl2Sn, bonded to 2 Cl, and to 2 Si and 2 Ti of the surface", "atoms_like_it_with_itself": 1, "bond_lengths_ang": {"Cl": [2.81, 2.81], "surface Si": [2.72, 2.72], "surface Ti": [3.39, 3.39]}, "height_over_the_clean_face's_outermost_heavy_atom_ang": 2.3, "binding_energy_eV": {"r²SCAN": 485.3, "RPBE": 485.24, "PBEsol": 485.25}, "shifts": [{"from": "free SnCl4's Sn bonded to 4 Cl", "eV": {"r²SCAN": -5.93, "RPBE": -5.77, "PBEsol": -5.63}, "initial-state_part_in_r²SCAN_eV": -3.0, "final-state_part_in_r²SCAN_eV": -2.93}], "in_r²SCAN": {"bader_charge_without_and_with_the_hole_e": [0.69, 0.53], "species'_gain_of_bader_electrons_with_the_hole": 1.14, "correction_for_the_hole's_images_already_included_eV": 0.0}}, {"line": "Cl 2p3/2", "atom": "Cl2", "which_is": "Cl in Cl2Sn, bonded to Sn, and to Ti of the surface", "atoms_like_it_with_itself": 2, "bond_lengths_ang": {"Sn": [2.81], "surface Ti": [2.34]}, "height_over_the_clean_face's_outermost_heavy_atom_ang": 2.3, "binding_energy_eV": {"r²SCAN": 198.44, "RPBE": 198.46, "PBEsol": 198.51}, "shifts": [{"from": "free SnCl4's Cl bonded to Sn", "eV": {"r²SCAN": -4.08, "RPBE": -4.04, "PBEsol": -3.91}, "initial-state_part_in_r²SCAN_eV": -1.47, "final-state_part_in_r²SCAN_eV": -2.61}], "in_r²SCAN": {"bader_charge_without_and_with_the_hole_e": [-0.66, -0.05], "species'_gain_of_bader_electrons_with_the_hole": 0.57, "correction_for_the_hole's_images_already_included_eV": -0.01}}, {"line": "Cl 2p3/2", "atom": "Cl3", "which_is": "Cl, bonded to Ti of the surface", "atoms_like_it_with_itself": 2, "bond_lengths_ang": {"surface Ti": [2.26]}, "height_over_the_clean_face's_outermost_heavy_atom_ang": 2.3, "binding_energy_eV": {"r²SCAN": 197.96, "RPBE": 198.0, "PBEsol": 198.05}, "shifts": [{"from": "free SnCl4's Cl bonded to Sn", "eV": {"r²SCAN": -4.55, "RPBE": -4.5, "PBEsol": -4.37}, "initial-state_part_in_r²SCAN_eV": -2.06, "final-state_part_in_r²SCAN_eV": -2.49}], "in_r²SCAN": {"bader_charge_without_and_with_the_hole_e": [-0.62, 0.0], "species'_gain_of_bader_electrons_with_the_hole": 0.51, "correction_for_the_hole's_images_already_included_eV": -0.01}}, {"line": "Ti 2p3/2", "atom": "Ti4", "which_is": "surface Ti bonded to 8 Si, and to Cl and Sn of the species", "atoms_like_it_with_itself": 2, "bond_lengths_ang": {"Si": "2.60 to 2.90", "species Cl": [2.34], "species Sn": [3.39]}, "height_over_the_clean_face's_outermost_heavy_atom_ang": 0.0, "binding_energy_eV": {"r²SCAN": 454.16, "RPBE": 454.12, "PBEsol": 454.1}, "shifts": [{"from": "the substrate's own line", "eV": {"r²SCAN": 0.8, "RPBE": 0.73, "PBEsol": 0.73}, "initial-state_part_in_r²SCAN_eV": 1.15, "final-state_part_in_r²SCAN_eV": -0.35}], "in_r²SCAN": {"bader_charge_without_and_with_the_hole_e": [1.36, 0.95], "correction_for_the_hole's_images_already_included_eV": 0.0}}, {"line": "Si 2p3/2", "atom": "Si5", "which_is": "surface Si bonded to Si and 4 Ti, and to Sn of the species", "atoms_like_it_with_itself": 2, "bond_lengths_ang": {"Si": [2.55], "Ti": [2.59, 2.76, 2.83, 2.91], "species Sn": [2.72]}, "height_over_the_clean_face's_outermost_heavy_atom_ang": 0.0, "binding_energy_eV": {"r²SCAN": 99.2, "RPBE": 99.28, "PBEsol": 99.41}, "shifts": [{"from": "the substrate's own line", "eV": {"r²SCAN": 0.23, "RPBE": 0.21, "PBEsol": 0.25}, "initial-state_part_in_r²SCAN_eV": 0.35, "final-state_part_in_r²SCAN_eV": -0.12}], "in_r²SCAN": {"bader_charge_without_and_with_the_hole_e": [-0.58, -1.06], "correction_for_the_hole's_images_already_included_eV": 0.0}}, {"line": "Ti 2p3/2", "atom": "Ti6", "which_is": "surface Ti bonded to 8 Si, and to Cl of the species", "atoms_like_it_with_itself": 2, "bond_lengths_ang": {"Si": "2.62 to 2.86", "species Cl": [2.26]}, "height_over_the_clean_face's_outermost_heavy_atom_ang": 0.1, "binding_energy_eV": {"r²SCAN": 454.26, "RPBE": 454.23, "PBEsol": 454.2}, "shifts": [{"from": "the substrate's own line", "eV": {"r²SCAN": 0.91, "RPBE": 0.84, "PBEsol": 0.84}, "initial-state_part_in_r²SCAN_eV": 1.14, "final-state_part_in_r²SCAN_eV": -0.23}], "in_r²SCAN": {"bader_charge_without_and_with_the_hole_e": [1.39, 0.99], "correction_for_the_hole's_images_already_included_eV": 0.0}}], "agreement_of_the_functionals": {"shifts_whose_sign_they_agree_on": 6, "shifts_whose_sign_they_disagree_on": 0, "their_mean_span": "0.14 eV, or 5% of the shifts' mean size"}, "clean_face's_top_atoms'_binding_energies_in_r²SCAN_eV": ["Si bonded to 2 Si and 4 Ti, 0.1 Å deep: 99.04", "Ti bonded to 8 Si, 0.1 Å deep: 453.74", "Ti bonded to 10 Si, 2.2 Å deep: 453.35", "Ti bonded to 10 Si, 2.1 Å deep: 453.68", "Si bonded to 2 Si and 5 Ti, 2.2 Å deep: 99.11"], "structure": {"about": "In Å, with z along the outward normal. The atoms with lines are numbered, and the rest of the species and the slab's nearest atoms follow.", "cell_ang": [[12.547, 0.0, 0.0], [-1.763, 12.492, 0.0], [0.0, 0.0, 19.0]], "atoms": ["Sn1 0.00 0.00 0.00", "Cl2 0.83 2.68 0.00", "Cl3 -4.32 0.76 0.00", "Ti4 0.50 2.43 -2.30", "Si5 1.41 -0.25 -2.31", "Ti6 4.12 -0.79 -2.25", "Cl -0.84 -2.68 0.00", "Cl 4.32 -0.76 0.00", "Ti -4.12 0.79 -2.24", "Ti -0.50 -2.43 -2.30", "Si 0.93 1.02 -4.47", "Ti 1.78 -1.56 -4.51", "Si -0.03 3.67 -4.52", "Si 3.22 1.66 -2.48", "Si 4.50 -2.12 -4.50", "Si 3.58 0.49 -4.55", "Si -0.40 4.98 -2.43", "Si -1.42 0.25 -2.30", "Si 6.78 -1.53 -2.49", "Si 4.94 -3.45 -2.40", "Si 2.20 4.65 -2.50", "Si 2.32 -2.95 -2.47", "Si 5.76 1.53 -2.49", "Si -2.33 2.95 -2.47", "Ti 2.69 3.14 -4.50", "Ti 6.27 0.00 -4.47", "Si -0.93 -1.02 -4.47", "Ti -1.78 1.56 -4.51", "Si -2.20 -4.65 -2.50", "Si 0.40 -4.98 -2.43", "Si -3.22 -1.66 -2.48"]}, "run_times": ["the ground state of a slab in VASP, in PBEsol and then RPBE and then r²SCAN (101 atoms): 3,258 s on 16 vCPUs (AMD EPYC).", "a core hole of a slab in VASP, in PBEsol and then RPBE and then r²SCAN, 6 runs (101 atoms): 2,577 to 4,996 s each on 16 vCPUs (AMD EPYC, Intel Xeon)."]}